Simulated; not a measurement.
{"formula": "Cs3Mg2Br7", "space_group": "I4/mmm", "property": "Bader charges", "method": {"name": "r²SCAN+rVV10, with Bader's analysis of the density", "program": "our DFT code", "known_error": "In our tests on over 100 crystals, our DFT code's and VASP's mean charges of an element differed by 0.01 e in the median, and by about 0.3 e at most, in perchlorates, where our DFT code's match a calculation with all the electrons."}, "notes": ["A Bader charge is not an oxidation state: in a salt it's usually smaller, and in an alloy it also counts how the atoms share the space.", "Our own script averages the atoms' charges, and gives any maximum of the density on a bond between two like atoms of a non-metal or metalloid to those atoms.", "The remaining notes are on the crystal's structure and ground state.", "The gap of a halide in r²SCAN+rVV10 is typically 25 to 35% too narrow, by our tests."], "values": {"mean_charges_e": {"Cs": 0.85, "Mg": 1.72, "Br": -0.85}, "mean_basin_volumes_Å3": {"Cs": 37.7, "Mg": 6.0, "Br": 38.5}}, "structure": {"cell": {"a": 5.35, "c": 28.188}, "sites": [["Cs", "2a", 0, 0, 0], ["Cs", "4e", 0, 0, 0.1824], ["Mg", "4e", 0, 0, 0.4035], ["Br", "2b", 0, 0, 0.5], ["Br", "4e", 0, 0, 0.3099], ["Br", "8g", 0, 0.5, 0.0934]], "relaxed_in": "r²SCAN+rVV10", "starting_structure": "a calculated one from the Alexandria database"}, "ground_state": {"method": "r²SCAN+rVV10", "program": "our DFT code", "energy_above_hull_meV_per_atom": 19, "magnetic_order": "none"}, "notes_on_the_results": {"notes": ["The basins leave out 2% of the cell, where the density is under 0.001 electrons per bohr³."]}, "run_times": {"this_property": ["Our DFT code, r²SCAN+rVV10 single point with Bader charges (12 atoms, 100 k-points): 29 s on 4 vCPUs (Intel Xeon)."]}}